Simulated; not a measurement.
{"film": "amorphous In–La oxide (In:La = 5:1)", "defect": "one H in an oxygen vacancy", "method": "Plane-wave PAW DFT in our DFT code, at the one k-point (¼, ¼, ¼) and at the film's own fixed lattice. r²SCAN found the structures, with the middle of a smooth cutoff at 330 eV in the searches and then at 540 eV. HSE06, DD-PBE0 and HISS are single points at those structures, at 510 eV. DD-PBE0 has 1/ε∞ = 0.245 of exact exchange, by the film's calculated ε∞, and HISS is a double range-separated hybrid. An even number of electrons was relaxed without spin, and then tested for a lower magnetic state in r²SCAN, but in the hybrids only at saddles with a narrow gap. \"HSE06, relaxed\" is no single point, but has each structure converged again in HSE06. At each charge DFT relaxed starting structures about the site, and for a full shell that stayed there a learned potential proposed more. The lowest form at the site was taken, which needn't be the lowest in the cell. Where hops were searched, it then settled, step by step, into any lower minimum that it reaches with its electrons kept, either over less than 0.2 eV or, if that minimum is no hop away, by a way no higher than its lowest hop. Values are for the settled form unless they say otherwise. Only forms with the H on metal were searched, and a hydroxyl beside trapped electrons may lie lower, as one did by 1.1 eV in r²SCAN in a cell of amorphous SnO₂. Further electrons count as the defect's if a metal within 4.2 Å of the H has a good share of them, so their trap may be a new bond beside it. Some starts at −1 moved metals, an O or the H by 1 to 3 Å to make room for one, and how fast such a form arises is unknown. The learned potential followed up only the first round of those starts, and only where that gave a new or lower form. A formation energy has the Fermi level at the conduction edge, counts O from ½O₂ and H from ½H₂ at rest, and has Kumagai and Oba's correction for a charge's images. A level (q/q′) is the Fermi level at which those charges tie. Levels are counted from the same method's conduction edge in the perfect cell, with its atoms at rest, so a negative one is in the gap and a positive one in the band. A hop moves an O or H by over 1.5 Å to another site, or changes what an H is bonded to. It keeps any trapped electrons at every minimum and saddle on its way, and in r²SCAN has a barrier back of at least 0.15 eV. Its barrier is r²SCAN's highest saddle over the start, with no zero-point energy or correction for images. Where it has several, those within 0.1 eV of that one were tested too, and some lower ones, as where its prefactor is large. Its rate adds the waiting time over any of them that lengthens the wait by a quarter or more in some method. An untested one may still be the slowest. A rate is along that one way, and counts no time in any minimum but the start. A hop's end may fall further. A single hop may be undone, so these aren't the activation energies of diffusion. Rates are from harmonic transition-state theory with quantum modes and no thermal expansion, times Skodje and Truhlar's tunnelling factor for a parabolic barrier. A prefactor is one saddle's rate divided by exp(−barrier/kT), so it includes the zero-point energy, which the barrier leaves out. Every method's rate has r²SCAN's prefactor, in which any other mode within 15 cm⁻¹ of zero counts as 15. A site that has no such form, as one that traps nothing, has no value. A hop is a site's lowest of its sort in r²SCAN, even where the defect would sooner ionise. A site has no value where none of that sort was converged, and may have none where its search suggests a lower one, so those that have one needn't be typical. Nor has it one in a method in which the hop is shallow, with a filled level at its start or a counted saddle over the conduction edge or within 0.3 eV of it. Two sites of a cell that give the same values, as where they lead to one form, count once. Each quantity is over the sites that have it in all the methods shown, and a method that lacks over a fifth of its sites isn't shown. Sites are grouped by the metals about the vacant site, the hydroxyl's O or the hydride, and for a level about the O that was taken out.", "film's_making": "The film is modelled by 6 cubic and periodic cells of 150 atoms, with no surface and no hydrogen of their own. They're fully oxidised (In at +3, La at +3), so no cation dopes them, and they have no carriers. A learned potential cooled each from a melt, at 30 K/ps from 1,900 to 700 K, at no pressure. Its cations began mixed at random, and cells so small can't show whether they would separate. r²SCAN relaxed the cells to zero pressure, though a cube keeps a shear stress, mostly of 1 to 2 GPa, and aged them: it put a vacancy (neutral, and +2) or a proton at each O, or a hydride beside each metal atom, relaxed, undid that and relaxed again, and kept forms that were over 0.04 eV lower with no O–O or metal–metal bond. A wider search can still find lower ones. A sputtered or ALD film isn't made so, and its structure may differ.", "known_errors": {"levels": "A random sample of defects was repeated, across some tens of amorphous oxides of In or Sn with various other cations. At the same structures, 34 r²SCAN levels differed in VASP by 0.03 eV, and 70 formation energies by 0.05 (root mean squares; 2 and 4% of the gap). From each method's conduction edge, 136 levels lay on average 0.53 eV higher in r²SCAN than in the RPA with G₀W₀'s edge, and 0.38 higher in HSE06 (20 and 14% of G₀W₀'s gap). DD-PBE0's and HISS's differed from the RPA's by 2 and 4% of it (root mean squares), though their gaps are 19 and 23% wider. None of those was a one-electron level, or that of a hydroxyl's own search. The following tests are of the same methods in amorphous In–Ga–Zn oxides, and not in this film. At 34 sites r²SCAN's search was repeated with twice the effort and another seed. Of their 60 forms, 49 kept their energy within 0.05 eV. Seven came out lower, by up to 0.4 eV (about 30% of r²SCAN's gap), and four higher, by up to 0.75. Forms in five compositions were relaxed again in cells eight times as large, in r²SCAN at the lower cutoff and with no new search. Some bare vacancies then gave their electrons to the band, and fell by 0.4 to 1.5 eV (30% of r²SCAN's gap or more), so the small cell can hold forms that a film wouldn't. They were all three neutral ones whose filled level lay within 0.3 eV of the conduction edge, three of 13 from there to 0.7, and seven of nine at +1 within 0.6, but none of 13 deeper forms. With electrons kept at the defect, 39 levels moved by 0.05 eV (root mean square; 4% of that gap), and 81 formation energies by 0.06, but 20 others, in which more than five atoms move over 0.5 Å, by 0.18 (15%). Those tests were made before starts that rearrange the film were added at −1. With about twice the starts, that form's energy then stayed within 0.05 eV at 11 of 16 sites, fell at two, by up to 0.7 eV (about half of r²SCAN's gap), and rose at three, by up to 0.5. In cells eight times as large, 20 forms with two electrons trapped beside one H were relaxed again too. Five of the nine whose filled level lay over r²SCAN's conduction edge or within 0.3 eV of it gave them to the band, but none of 11 deeper ones. With their electrons kept, their levels moved by 0.05 eV (root mean square; 3% of r²SCAN's gap).", "hops": "A random sample of defects was repeated, across some tens of amorphous oxides of In or Sn with various other cations. At the same structures, 55 r²SCAN barriers differed in VASP by 0.04 eV (root mean square; 5% of their mean). Against the RPA at the same structures, 227 barriers differed by 14% of their mean in r²SCAN, 8% in HSE06, 7% in DD-PBE0 and 18% in HISS (root mean squares). On average r²SCAN's were 7% lower, and HISS's 7% higher. The following tests are of the same methods in amorphous In–Ga–Zn oxides, and not in this film. At 34 sites r²SCAN's search was repeated with twice the effort and another seed. Of their 50 lowest barriers, 37 stayed within 0.05 eV. The rest moved by a median of 24%, and three several-fold, mostly as the defect began in another form. At the full cutoff and with opposite finite differences, 12 hops' r²SCAN prefactors moved by 0.08 of a decade (root mean square; 20%), but the harmonic approximation itself wasn't tested. Converged again in cells eight times as large, in r²SCAN at the lower cutoff, 61 barriers moved by 0.10 eV (root mean square; 12% of their mean), and most where the defect rearranges the film widely. Nine more had saddles whose filled level lay over r²SCAN's conduction edge or within 0.3 eV of it, and at least four of those ionised. Even with their electrons kept at the defect, the nine fell by 25% on average (17% in HSE06 at those structures), and two by over 75%."}, "lab_check": {"levels": "Nothing that this method gives for defects in this film has been checked against measurements. Against six measured amorphous oxides with Sn or Mg, HSE06's gaps were on average 31% too narrow, and HISS's and DD-PBE0's 12 and 15% off (root mean squares). What follows is of the same method in oxides of In, Ga and Zn alone. We found no measured thermodynamic level or formation energy of this defect in an amorphous film, so those and their trends with composition are unchecked. In crystalline ZnO, r²SCAN makes H on an O site a shallow donor, as is observed. Five of hydrogen's harmonic wavenumbers in crystalline ZnO and In₂O₃ were 5.3% from measured ones in r²SCAN (root mean square, with the stretches' anharmonicity taken out), which just misses our bar of 5%. This defect's two were 8% low and 5% high. HSE06's gap of amorphous InGaZnO₄ is 21% under measured ones, and DD-PBE0's and HISS's are 8 to 9% over.", "hops": "Nothing that this method gives for defects in this film has been checked against measurements. Against six measured amorphous oxides with Sn or Mg, HSE06's gaps were on average 31% too narrow, and HISS's and DD-PBE0's 12 and 15% off (root mean squares). What follows is of the same method in oxides of In, Ga and Zn alone. We found no measured barrier or rate that is known to be this defect's, so these values are unchecked. Models of films' anneals and transistors' drift that were built on like calculations have missed their tests against measurements."}, "density_g/cm³": 6.82, "sites": "6 in 6 cells, each chosen at random, apart from its cell's others", "mean_gap_eV": {"r²SCAN": 1.59, "HSE06": 2.48, "DD-PBE0": 3.13, "HISS": 3.32, "HSE06, relaxed": 2.55}, "sites_that_trap_no_further_electrons_in_r²SCAN,_which_alone_searched_them": 0, "other_sites_by_their_stable_charge_at_the_conduction_edge,_before_any_hop": {"r²SCAN": {"+1": 6}, "HSE06": {"+1": 6}, "DD-PBE0": {"+1": 6}, "HISS": {"+1": 6}, "HSE06, relaxed": {"+1": 5}}, "sites_whose_lowest_way_out_found_in_r²SCAN_is_to_ionise,_by_charge": {"+1": 1}, "the level (+1/−1) from the conduction edge, in eV": {"sites": 5, "mean": {"r²SCAN": 0.85, "HSE06": 0.72, "DD-PBE0": 0.42, "HISS": 0.5, "HSE06, relaxed": 0.69}, "standard_deviation": {"r²SCAN": 0.23, "HSE06": 0.3, "DD-PBE0": 0.3, "HISS": 0.38, "HSE06, relaxed": 0.29}, "least": {"r²SCAN": 0.61, "HSE06": 0.41, "DD-PBE0": 0.11, "HISS": 0.09, "HSE06, relaxed": 0.4}, "most": {"r²SCAN": 1.16, "HSE06": 1.15, "DD-PBE0": 0.84, "HISS": 1.06, "HSE06, relaxed": 1.12}, "note": "At 2 of those 5 sites it rests on a form that is shallow in r²SCAN, with a filled level over the conduction edge or within 0.3 eV of it, and half or more of such forms ionised in a larger cell of an In–Ga–Zn oxide."}, "the level (+1/−1) from the conduction edge once each charge has made the most downhill of its lowest few hops, if any, in eV": {"sites": 5, "mean": {"r²SCAN": 0.96, "HSE06": 0.86, "DD-PBE0": 0.56, "HISS": 0.61, "HSE06, relaxed": 0.82}, "standard_deviation": {"r²SCAN": 0.15, "HSE06": 0.2, "DD-PBE0": 0.2, "HISS": 0.3, "HSE06, relaxed": 0.2}, "least": {"r²SCAN": 0.8, "HSE06": 0.64, "DD-PBE0": 0.34, "HISS": 0.25, "HSE06, relaxed": 0.61}, "most": {"r²SCAN": 1.16, "HSE06": 1.15, "DD-PBE0": 0.84, "HISS": 1.06, "HSE06, relaxed": 1.12}, "note": "At 2 of those 5 sites it rests on a form that is shallow in r²SCAN, with a filled level over the conduction edge or within 0.3 eV of it, and half or more of such forms ionised in a larger cell of an In–Ga–Zn oxide."}, "the formation energy at charge +1, in eV": {"sites": 6, "mean": {"r²SCAN": 3.04, "HSE06": 2.97, "DD-PBE0": 3.27, "HISS": 3.51, "HSE06, relaxed": 2.99}, "standard_deviation": {"r²SCAN": 0.27, "HSE06": 0.28, "DD-PBE0": 0.28, "HISS": 0.28, "HSE06, relaxed": 0.28}, "least": {"r²SCAN": 2.56, "HSE06": 2.48, "DD-PBE0": 2.78, "HISS": 3.04, "HSE06, relaxed": 2.51}, "most": {"r²SCAN": 3.35, "HSE06": 3.28, "DD-PBE0": 3.59, "HISS": 3.84, "HSE06, relaxed": 3.32}}, "the formation energy at charge −1, in eV": {"sites": 5, "mean": {"r²SCAN": 4.7, "HSE06": 4.38, "DD-PBE0": 4.09, "HISS": 4.49, "HSE06, relaxed": 4.34}, "standard_deviation": {"r²SCAN": 0.38, "HSE06": 0.48, "DD-PBE0": 0.49, "HISS": 0.65, "HSE06, relaxed": 0.46}, "least": {"r²SCAN": 4.26, "HSE06": 3.81, "DD-PBE0": 3.52, "HISS": 3.81, "HSE06, relaxed": 3.81}, "most": {"r²SCAN": 5.13, "HSE06": 4.84, "DD-PBE0": 4.57, "HISS": 5.15, "HSE06, relaxed": 4.78}, "note": "At 2 of those 5 sites it rests on a form that is shallow in r²SCAN, with a filled level over the conduction edge or within 0.3 eV of it, and half or more of such forms ionised in a larger cell of an In–Ga–Zn oxide."}, "the trapped electrons' Kohn–Sham level, where it's the highest filled one, at charge −1, from the conduction edge, in eV": {"sites": 5, "mean": {"r²SCAN": -0.39, "HSE06": -0.87, "DD-PBE0": -1.5, "HISS": -1.32, "HSE06, relaxed": -1.01}, "standard_deviation": {"r²SCAN": 0.52, "HSE06": 0.64, "DD-PBE0": 0.66, "HISS": 0.77, "HSE06, relaxed": 0.52}, "least": {"r²SCAN": -0.97, "HSE06": -1.54, "DD-PBE0": -2.18, "HISS": -2.09, "HSE06, relaxed": -1.58}, "most": {"r²SCAN": 0.2, "HSE06": -0.12, "DD-PBE0": -0.71, "HISS": -0.38, "HSE06, relaxed": -0.4}, "note": "It leaves out any site whose level is buried in the valence band in one of these methods, and so may be too shallow. At 2 of those 5 sites it rests on a form that is shallow in r²SCAN, with a filled level over the conduction edge or within 0.3 eV of it, and half or more of such forms ionised in a larger cell of an In–Ga–Zn oxide."}, "the energy of filling the same site's vacancy from H₂, from charge 0 to +1, for each H and with electrons at the conduction edge, in eV": {"sites": 5, "mean": {"r²SCAN": -0.45, "HSE06": -0.26, "DD-PBE0": 0.03, "HISS": -0.15, "HSE06, relaxed": -0.23}, "standard_deviation": {"r²SCAN": 0.32, "HSE06": 0.33, "DD-PBE0": 0.33, "HISS": 0.37, "HSE06, relaxed": 0.3}, "least": {"r²SCAN": -0.78, "HSE06": -0.62, "DD-PBE0": -0.33, "HISS": -0.57, "HSE06, relaxed": -0.58}, "most": {"r²SCAN": -0.13, "HSE06": 0.07, "DD-PBE0": 0.36, "HISS": 0.23, "HSE06, relaxed": 0.07}}, "the energy of filling the same site's vacancy from H₂, from charge +2 to +1, for each H and with electrons at the conduction edge, in eV": {"sites": 4, "mean": {"r²SCAN": -0.09, "HSE06": -0.19, "DD-PBE0": -0.5, "HISS": -0.61, "HSE06, relaxed": -0.2}, "standard_deviation": {"r²SCAN": 0.16, "HSE06": 0.14, "DD-PBE0": 0.14, "HISS": 0.16, "HSE06, relaxed": 0.15}, "least": {"r²SCAN": -0.31, "HSE06": -0.37, "DD-PBE0": -0.68, "HISS": -0.79, "HSE06, relaxed": -0.4}, "most": {"r²SCAN": 0.07, "HSE06": -0.04, "DD-PBE0": -0.34, "HISS": -0.41, "HSE06, relaxed": -0.07}}, "the barrier of the lowest hop found at charge +1 (from H on metal to a hydroxyl), in eV": {"sites": 5, "mean": {"r²SCAN": 1.23, "HSE06": 1.26, "DD-PBE0": 1.27, "HISS": 1.47, "HSE06, relaxed": 1.26}, "standard_deviation": {"r²SCAN": 0.29, "HSE06": 0.33, "DD-PBE0": 0.33, "HISS": 0.37, "HSE06, relaxed": 0.33}, "least": {"r²SCAN": 0.81, "HSE06": 0.82, "DD-PBE0": 0.83, "HISS": 0.99, "HSE06, relaxed": 0.82}, "most": {"r²SCAN": 1.5, "HSE06": 1.6, "DD-PBE0": 1.61, "HISS": 1.86, "HSE06, relaxed": 1.62}, "note": "In r²SCAN the defect would probably ionise first at 1 of them."}, "log10 of the rate per second of the lowest hop found at charge +1 (from H on metal to a hydroxyl), at 100 °C": {"sites": 5, "mean": {"r²SCAN": -2.5, "HSE06": -2.9, "DD-PBE0": -3.0, "HISS": -5.7, "HSE06, relaxed": -2.8}, "standard_deviation": {"r²SCAN": 3.4, "HSE06": 4.0, "DD-PBE0": 4.0, "HISS": 4.5, "HSE06, relaxed": 3.9}}, "log10 of the rate per second of the lowest hop found at charge +1 (from H on metal to a hydroxyl), at 250 °C": {"sites": 5, "mean": {"r²SCAN": 1.9, "HSE06": 1.6, "DD-PBE0": 1.6, "HISS": -0.4, "HSE06, relaxed": 1.6}, "standard_deviation": {"r²SCAN": 2.3, "HSE06": 2.7, "DD-PBE0": 2.7, "HISS": 3.1, "HSE06, relaxed": 2.7}}, "log10 of the rate per second of the lowest hop found at charge +1 (from H on metal to a hydroxyl), at 400 °C": {"sites": 5, "mean": {"r²SCAN": 4.4, "HSE06": 4.2, "DD-PBE0": 4.1, "HISS": 2.6, "HSE06, relaxed": 4.2}, "standard_deviation": {"r²SCAN": 1.7, "HSE06": 2.0, "DD-PBE0": 2.0, "HISS": 2.3, "HSE06, relaxed": 2.0}}, "the barrier of the lowest hop found at charge +1 (H moves among the metals), in eV": {"sites": 4, "mean": {"r²SCAN": 2.2, "HSE06": 2.28, "DD-PBE0": 2.28, "HISS": 2.47, "HSE06, relaxed": 2.27}, "standard_deviation": {"r²SCAN": 0.45, "HSE06": 0.43, "DD-PBE0": 0.43, "HISS": 0.51, "HSE06, relaxed": 0.41}, "least": {"r²SCAN": 1.7, "HSE06": 1.88, "DD-PBE0": 1.87, "HISS": 2.07, "HSE06, relaxed": 1.9}, "most": {"r²SCAN": 2.69, "HSE06": 2.83, "DD-PBE0": 2.83, "HISS": 3.18, "HSE06, relaxed": 2.79}, "note": "In r²SCAN the defect would probably ionise first at 1 of them."}, "log10 of the rate per second of the lowest hop found at charge +1 (H moves among the metals), at 100 °C": {"sites": 4, "mean": {"r²SCAN": -16.3, "HSE06": -17.3, "DD-PBE0": -17.3, "HISS": -19.8, "HSE06, relaxed": -17.2}, "standard_deviation": {"r²SCAN": 5.4, "HSE06": 4.9, "DD-PBE0": 5.0, "HISS": 5.8, "HSE06, relaxed": 4.7}}, "log10 of the rate per second of the lowest hop found at charge +1 (H moves among the metals), at 250 °C": {"sites": 4, "mean": {"r²SCAN": -7.8, "HSE06": -8.5, "DD-PBE0": -8.5, "HISS": -10.3, "HSE06, relaxed": -8.4}, "standard_deviation": {"r²SCAN": 3.7, "HSE06": 3.3, "DD-PBE0": 3.3, "HISS": 3.9, "HSE06, relaxed": 3.1}}, "log10 of the rate per second of the lowest hop found at charge +1 (H moves among the metals), at 400 °C": {"sites": 4, "mean": {"r²SCAN": -3.1, "HSE06": -3.6, "DD-PBE0": -3.6, "HISS": -5.0, "HSE06, relaxed": -3.5}, "standard_deviation": {"r²SCAN": 2.8, "HSE06": 2.4, "DD-PBE0": 2.4, "HISS": 2.8, "HSE06, relaxed": 2.3}}}